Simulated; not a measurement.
{"step": "cyclo[CH2CH2CH2CH2CH2]* → cyclo[CH2CH2CH2CH2CH]* + H*", "face": "C49-TiSi₂(021)", "about": "Part of a network of reactions for the thermal atomic layer deposition of TiSi2 on itself. The slab was cut from the crystal at rev-vdW-DF2's lattice (a = 3.537, b = 13.585, c = 3.572 Å), and is 8.6 Å thick, with its lowest 56% of atoms held and Si outermost. In rev-vdW-DF2 it had the lowest surface energy, by only 0.1%, of 34 endings of 9 low-index faces that aren't polar, each in its smallest cell, at chemical potentials midway between those of the film's equilibria with its two neighbouring solids. In rev-vdW-DF2's tests of this slab with Cl, CO and an adatom, a finer k-mesh than the energies' moved an energy of adsorption by up to 0.010 eV (0.7%), a wider cell (where the site was the same) by 0.01 eV (0.8%), and more held layers by 0.04 eV (3.3%), where the percentages are of those energies' mean size. By rev-vdW-DF2's static energies this ending would take up more Si even at the film's Si-poor limit, so a lone fragment here binds to a face that would probably be partly covered. The solid TiSi2 of a cycle's reactions is the usual form, against which this one's static energy is -0.015 eV an atom in rev-vdW-DF2. The film is taken to be this form of the crystal, though it may grow in another, or be amorphous.", "method": "Plane-wave PAW DFT in our DFT code. rev-vdW-DF2 made the structures and vibrations, from starts that learned potentials proposed, and r²SCAN+rVV10, optB88-vdW and RPBE are single points on those structures. optB88-vdW is close kin to rev-vdW-DF2, so their agreement shows little, and RPBE has no dispersion, so it binds large fragments too weakly. A star marks what is adsorbed. Each fragment is alone in its cell on a clean face, where a film that grows is crowded and rough. Energies are electronic, with no zero-point energy unless they say so. The slab is Ti30Si60, with its lowest 50 atoms held, in a cell of 1.36 nm² by 27.5 Å, with a dipole correction. Its k-mesh is 2×2 shifted for structures and 3×3 for energies, which are extrapolated from a Gaussian smearing of 0.2 eV. Each energy had a search for lower electronic states. rev-vdW-DF2's also tested for a magnet, and the other methods have spin only where it found one. Wavenumbers are with the slab held still, so by the reduced mass the stretch of a bond to one of its atoms is too low, by up to about half where that atom is much the lighter. Reactants and products are each at their lowest found, and apart, from runs that aren't among those timed here. Free molecules and solids were relaxed in rev-vdW-DF2 too, in cells and meshes of their own, and each method has one cutoff for them and the slab. Atoms count as bonded within 1.22 times the sum of their covalent radii plus 0.1 Å, and hollows of different stacking aren't told apart.", "search": "The learned potential PET-MAD began 18 scans and 40 guesses with the bonds half made, and refined the lowest, which it also tried at 24 other places. Another learned potential climbed from 32 copies of the lowest tops. DFT tried 4 of the lowest paths, and a lower one may exist. Moves between sites and conformers are taken to be faster than the step. One calculator jumped between all these structures, which is the likely cause of any warning on its trajectory's energy.", "known_errors": ["Against 15 barriers of small molecules on Ru, Rh, Ir and NiAl, derived from measurements (three are those of functionals that match molecular beams, one of them RPBE), the mean absolute error was 0.41 eV (46% of the mean size) in rev-vdW-DF2, 0.50 (55%) in r²SCAN+rVV10, 0.35 (39%) in optB88-vdW and 0.16 (18%) in RPBE. On average rev-vdW-DF2 put the 7 from the gas 0.56 eV (77%) too low, the 5 splittings on the surface 0.29 eV (31%) too low and the 3 recombinations 0.28 eV (22%) too high. In rev-vdW-DF2, 29 differences between them of over 0.2 eV (0.87 on average) were 58% off, and 86% had the right sign. So rev-vdW-DF2 missed our pass mark (0.2 eV and 25%, with differences under 50% off and 85% right in sign). RPBE met it. Trends between faces are barely tested. No measured case had a halogen, a precursor or a large ligand, or was on Mo or a silicide.", "A random 162 steps were searched again on PET-MAD alone, about three times as hard and from another seed. In rev-vdW-DF2 its top was over 0.1 eV lower (about 14% of a typical barrier) in 24, and that much higher in 11. Only 10 of the lower ones were converged saddles that lead to the products, and those were at most 0.5 eV lower.", "As a test of the program alone, VASP made r²SCAN+rVV10 single points on the same structures for 1099 steps of smaller fragments without spin. Its barriers differed from our DFT code's by a mean 0.004 eV (0.6% of their mean size), and by at most 0.03."], "outcome": "The top is a saddle that was converged on DFT's forces, with a negative curvature along its mode. DFT relaxations from its two sides gave the structures before and after it. Those could stop at 0.05 eV/Å, so either may be a shelf and no true minimum.", "top_above_the_reactants_eV": {"rev-vdW-DF2": 1.33, "r²SCAN+rVV10": 1.31, "optB88-vdW": 1.43, "RPBE": 1.65, "range": "0.34 eV, 24% of their mean size (0.12 eV without RPBE)"}, "top_above_the_free_molecule_eV": {"rev-vdW-DF2": 0.95, "r²SCAN+rVV10": 0.93, "optB88-vdW": 0.95, "RPBE": 1.85, "range": "0.92 eV, 79% of their mean size (0.02 eV without RPBE)", "signs": "agree"}, "reaction_energy_eV": {"rev-vdW-DF2": -0.49, "r²SCAN+rVV10": -0.66, "optB88-vdW": -0.41, "RPBE": -0.03, "range": "0.63 eV, 158% of their mean size (0.25 eV without RPBE)", "signs": "too near zero to tell"}, "rates": {"about": "By transition-state theory, at kT/h over the highest in free energy of the top and the two sides, with no tunnelling, diffusion or count of equivalent paths. Where two fragments meet, a constant is per site, and is to be multiplied by both coverages. The adsorbate's atoms vibrate harmonically on a rigid slab, with imaginary modes and those under 50 cm⁻¹ raised to that, which understates the entropy of what is loosely bound.", "°C": [200, 300, 400], "forward": {"rev-vdW-DF2_zero_point_change_to_the_top_eV": -0.17, "rev-vdW-DF2_prefactor_over_the_top_at_300_°C_per_s": "8.0e+11", "log10_rate_constant_per_s": {"rev-vdW-DF2": [-0.6, 1.7, 3.2], "r²SCAN+rVV10": [-0.4, 1.8, 3.4], "optB88-vdW": [-1.6, 0.8, 2.5], "RPBE": [-4.0, -1.2, 0.8], "range": [3.6, 3.0, 2.6], "range_without_RPBE": [1.2, 1.0, 0.9]}}, "backward": {"rev-vdW-DF2_zero_point_change_to_the_top_eV": -0.04, "rev-vdW-DF2_prefactor_over_the_top_at_300_°C_per_s": "2.0e+13", "log10_rate_constant_per_s": {"rev-vdW-DF2": [-5.8, -2.4, 0.0], "r²SCAN+rVV10": [-7.3, -3.7, -1.1], "optB88-vdW": [-5.9, -2.5, -0.1], "RPBE": [-4.3, -1.1, 1.1], "range": [3.0, 2.6, 2.2], "range_without_RPBE": [1.5, 1.3, 1.1]}}, "from_the_gas": {"about": "Of an ideal gas that is trapped at every collision, and then either leaves or takes this step, on 15 sites a nm².", "collisions_per_site_and_s_at_10_Pa": [9600.0, 8800.0, 8100.0], "log10_chance_per_collision": {"rev-vdW-DF2": [-12.6, -10.9, -9.7], "r²SCAN+rVV10": [-12.4, -10.7, -9.5], "optB88-vdW": [-12.6, -10.9, -9.7], "RPBE": [-22.2, -18.9, -16.5], "range": [9.8, 8.2, 7.0], "range_without_RPBE": [0.2, 0.2, 0.2]}}}, "in_rev-vdW-DF2": {"apart": {"cyclo[CH2CH2CH2CH2CH2]*": "no bond to the slab", "cyclo[CH2CH2CH2CH2CH]*": "C to 1 Si; H to 1 Ti", "H*": "H to 1 Si"}, "along_the_path": {"before": {"eV_against_the_top_on_the_structures_mesh": -1.33, "parting_C4–H6_Å": 1.11, "bonded": "no bond to the slab"}, "top": {"eV_against_the_top_on_the_structures_mesh": 0.0, "parting_C4–H6_Å": 1.63, "bonded": "C to 1 Si; H to 1 Si"}, "after": {"eV_against_the_top_on_the_structures_mesh": -1.18, "parting_C4–H6_Å": 2.38, "bonded": "C to 1 Si; H to 1 Si and 1 Ti"}}, "at_the_top": {"bonds_to_the_slab_Å": {"C4–Si(s)": [2.43], "H6–Si(s)": [1.59]}, "own_bonds_Å": {"C1–C4": 1.52, "C4–C7": 1.52, "C7–C10": 1.54, "C1–C13": 1.53, "C10–C13": 1.53}, "bader_charge_e": -0.43, "bader_charges_e": {"C1": 0.03, "C4": -0.15, "C7": 0.02, "C10": 0.04, "C13": 0.04}, "work_function_eV": {"clean": 4.95, "with_it": 4.31}, "largest_move_of_a_slab_atom_Å": 0.22, "wavenumbers_cm-1": "1077i 44 46 62 84 109 147 254 358 546 624 725 782 829 840 864 892 903 943 983 1011 1049 1120 1143 1174 1199 1242 1260 1280 1292 1301 1407 1408 1436 1450 1731 2865 2906 2918 2936 2943 2982 2998 3003 3019", "structure_Å": "C1 0.00 0.00 2.60; H2 -0.03 -0.77 3.39; H3 0.80 -0.30 1.91; C4 -1.38 0.06 1.96; H5 -1.91 -0.90 1.88; H6 -0.80 0.77 0.62; C7 -2.14 1.23 2.55; H8 -3.15 0.93 2.89; H9 -2.31 2.03 1.80; C10 -1.23 1.77 3.68; H11 -1.46 1.25 4.63; H12 -1.36 2.85 3.84; C13 0.18 1.39 3.21; H14 0.93 1.42 4.02; H15 0.52 2.10 2.43; Si(s) -1.60 -0.09 -0.45"}}, "notes": ["In RPBE the reactant lies above the free molecule at this structure, so that method's rates here mean little.", "No barrier was sought between the gas and its adsorbed state."], "run_times": ["a search for a fragment's poses with the learned potential PET-MAD (105 atoms): 781 s on 16 vCPUs (AMD EPYC).", "a search for a step's saddles with the learned potential PET-MAD (105 atoms): 3,082 s on 16 vCPUs (Intel Xeon).", "rev-vdW-DF2 search for a saddle and its ends in our DFT code, with the learned potential PET-MAD choosing the steps, 2 runs (105 atoms): 782 to 1,573 s each on 16 vCPUs (AMD EPYC, Intel Xeon).", "rev-vdW-DF2 relaxation of a slab in our DFT code (90 atoms): 52 s on 16 vCPUs (Intel Xeon).", "rev-vdW-DF2 single point on a slab in our DFT code, with a search for lower electronic states, 3 runs (90 to 105 atoms): 22 to 468 s each on 16 vCPUs (AMD EPYC).", "r²SCAN+rVV10 single point on a slab in our DFT code, with a search for lower electronic states, 2 runs (90 to 105 atoms): 124 to 217 s each on 16 vCPUs (AMD EPYC).", "optB88-vdW single point on a slab in our DFT code, with a search for lower electronic states, 2 runs (90 to 105 atoms): 50 to 68 s each on 16 vCPUs (AMD EPYC, Intel Xeon).", "RPBE single point on a slab in our DFT code, with a search for lower electronic states, 2 runs (90 to 105 atoms): 38 to 44 s each on 16 vCPUs (AMD EPYC).", "searches for saddles and their ends with a learned potential, and not DFT (105 atoms): 16 s on one shared H100.", "rev-vdW-DF2 force constants of an adsorbate by finite differences in our DFT code, 3 runs (105 atoms): 436 to 1,222 s each on 16 vCPUs (AMD EPYC, Intel Xeon)."]}